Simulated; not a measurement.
{"formula": "C8H6BCl2N", "space_group": "P-1", "property": "relaxed structure and formation energy", "method": {"name": "r²SCAN+rVV10", "program": "dft", "known_error": "On molecular and organic crystals with hydrogen in our tests, none with a Hubbard U, it put 14 formation energies 0.1 eV per atom below their measured enthalpies, and made volumes 5% too small, on average. Its competing phases and elements may have used any of our builds. Put on one zero, their energies agreed within 0.13 meV per atom in nine of ten, but about one magnetic run in fifty ended in another state."}, "notes": ["DFT took every step of the relaxation. No distortion of lower symmetry was looked for, except any that an order of spins or orbitals brings, so the crystal may be unstable against one.", "The hull is built from a list of measured and predicted phases of these elements, in the same method. Most of those were relaxed by a learned potential and then loosely by DFT, which in a few left the potential's cell as it was.", "The formation energy leaves out zero-point energy, which matters with so much hydrogen.", "The cohesive energy is relative to free atoms, and not to free molecules.", "An organic compound can lie far above the hull and still keep, since its bonds change only over high barriers.", "The groups are judged by their atoms' distances, and leave out bonds to metals.", "A label such as C1 counts that element's sites, in the structure's order.", "The formation energy is relative to graphite, H₂ molecules, α-rhombohedral B, N₂ molecules and Cl₂ molecules.", "Our list of phases has no other structure of this formula, so none was compared.", "In a crystal of molecules, the gap in r²SCAN+rVV10 was typically 35 to 45% narrower than by G₀W₀ in our tests."], "structure": {"cell": {"a": 7.229, "b": 8.137, "c": 14.331, "alpha": 88.9, "beta": 76.92, "gamma": 88.52}, "sites": [["C", "2i", 0.0378, 0.4149, 0.1601], ["C", "2i", 0.0468, 0.5874, 0.1673], ["C", "2i", 0.1342, 0.3375, 0.0793], ["C", "2i", 0.1455, 0.681, 0.0944], ["C", "2i", 0.1946, 0.1023, 0.3263], ["C", "2i", 0.1863, 0.9289, 0.3314], ["C", "2i", 0.2232, 0.1919, 0.4005], ["C", "2i", 0.2096, 0.8469, 0.412], ["C", "2i", 0.2779, 0.2208, 0.5549], ["C", "2i", 0.2877, 0.8792, 0.5917], ["C", "2i", 0.3059, 0.1597, 0.6395], ["C", "2i", 0.3113, 0.9886, 0.659], ["C", "2i", 0.3378, 0.7188, 0.9401], ["C", "2i", 0.3766, 0.3799, 0.9005], ["C", "2i", 0.44, 0.6629, 0.8548], ["C", "2i", 0.4622, 0.493, 0.8341], ["H", "2i", 0.0293, 0.3527, 0.768], ["H", "2i", 0.0498, 0.6533, 0.7812], ["H", "2i", 0.151, 0.8132, 0.0985], ["H", "2i", 0.1737, 0.1661, 0.2625], ["H", "2i", 0.1606, 0.863, 0.2707], ["H", "2i", 0.2275, 0.3246, 0.3976], ["H", "2i", 0.2776, 0.3513, 0.5386], ["H", "2i", 0.3309, 0.2445, 0.6925], ["H", "2i", 0.3373, 0.9468, 0.7272], ["H", "2i", 0.3241, 0.8483, 0.9572], ["H", "2i", 0.4494, 0.5452, 0.2341], ["H", "2i", 0.4903, 0.2487, 0.1981], ["B", "2i", 0.2528, 0.4336, 0.996], ["B", "2i", 0.2486, 0.9386, 0.4967], ["N", "2i", 0.2491, 0.1189, 0.4842], ["N", "2i", 0.2453, 0.6128, 0.0103], ["Cl", "2i", 0.1056, 0.1253, 0.0762], ["Cl", "2i", 0.1874, 0.6337, 0.4129], ["Cl", "2i", 0.3125, 0.6705, 0.619], ["Cl", "2i", 0.4221, 0.1728, 0.8714]], "relaxed_in": "r²SCAN+rVV10", "before_relaxation": {"source": "a measured one from the Crystallography Open Database", "space_group": "P-1", "cell": {"a": 7.443, "b": 8.214, "c": 14.583, "alpha": 88.31, "beta": 75.9, "gamma": 88.82}, "sites": [["C", "2i", 0.0324, 0.4204, 0.161], ["C", "2i", 0.0492, 0.5909, 0.1637], ["C", "2i", 0.1247, 0.3386, 0.0844], ["C", "2i", 0.1507, 0.6775, 0.0903], ["C", "2i", 0.1907, 0.1105, 0.3367], ["C", "2i", 0.1936, 0.9377, 0.3357], ["C", "2i", 0.2132, 0.1917, 0.4113], ["C", "2i", 0.2207, 0.8507, 0.4116], ["C", "2i", 0.2654, 0.207, 0.5652], ["C", "2i", 0.2932, 0.867, 0.5897], ["C", "2i", 0.297, 0.1401, 0.6452], ["C", "2i", 0.3111, 0.9687, 0.6588], ["C", "2i", 0.3472, 0.7017, 0.936], ["C", "2i", 0.3674, 0.3651, 0.9068], ["C", "2i", 0.4457, 0.6408, 0.854], ["C", "2i", 0.4587, 0.4706, 0.8389], ["H", "2i", 0.0131, 0.354, 0.7809], ["H", "2i", 0.044, 0.6369, 0.7869], ["H", "2i", 0.1557, 0.7924, 0.0945], ["H", "2i", 0.1724, 0.1702, 0.2828], ["H", "2i", 0.1766, 0.8832, 0.282], ["H", "2i", 0.2081, 0.3074, 0.4093], ["H", "2i", 0.2578, 0.3222, 0.5588], ["H", "2i", 0.3103, 0.2095, 0.6941], ["H", "2i", 0.3331, 0.9251, 0.7162], ["H", "2i", 0.3455, 0.8161, 0.9442], ["H", "2i", 0.4684, 0.5695, 0.2191], ["H", "2i", 0.492, 0.2867, 0.1948], ["B", "2i", 0.2472, 0.4266, 0.9991], ["B", "2i", 0.2523, 0.9336, 0.4984], ["N", "2i", 0.2438, 0.1117, 0.492], ["N", "2i", 0.2483, 0.6031, 0.0087], ["Cl", "2i", 0.0884, 0.1284, 0.0879], ["Cl", "2i", 0.212, 0.6387, 0.4053], ["Cl", "2i", 0.3237, 0.6584, 0.6112], ["Cl", "2i", 0.4012, 0.1576, 0.8823]]}}, "values": {"formation_energy_eV_per_atom": -0.084, "energy_above_hull_meV_per_atom": 320, "cohesive_energy_eV_per_atom": 5.05, "band_gap_eV": 3.07, "gap_is_direct": true, "least_direct_gap_eV": 3.07, "density_g_per_cm3": 1.6, "volume_Å3_per_atom": 11.4, "magnetic_order": "none", "covalent_groups_of_non_metals_per_formula_unit": {"C8H6BCl2N": 1}, "dimensions_of_bonding": 0, "is_polar": false, "nearest_neighbours_Å": {"C–H": 1.08, "C–C": 1.36, "C–N": 1.38, "B–N": 1.47, "C–Cl": 1.75}, "neighbours": {"C1, C2, C5, C6, C11, C12, C15 and C16": "1 H at 1.08 to 1.09 Å and 2 C at 1.36 to 1.42 Å (C–C–C 120 to 122°)", "C3, C8, C10 and C14": "1 C at 1.36 to 1.37 Å, 1 B at 1.52 Å (C–C–B 121°) and 1 Cl at 1.75 Å", "C4, C7, C9 and C13": "1 H at 1.08 Å, 1 C at 1.36 Å and 1 N at 1.38 Å (C–C–N 121 to 122°)", "H1, H2, H3, H4, H5, H6, H7, H8, H9, H10, H11 and H12": "1 C at 1.08 to 1.09 Å", "B1 and B2": "1 N at 1.47 to 1.48 Å and 2 C at 1.52 Å", "N1 and N2": "2 C at 1.38 Å and 1 B at 1.47 to 1.48 Å", "Cl1, Cl2, Cl3 and Cl4": "1 C at 1.75 Å"}, "lowest_mixture_of_other_formulas": [{"formula": "C", "share_of_atoms": 0.389}, {"formula": "BNH3Cl3", "space_group": "Pbca", "share_of_atoms": 0.296, "formation_energy_eV_per_atom": -0.949, "structure_is_by_analogy": true}, {"formula": "CH4", "space_group": "I-43m", "share_of_atoms": 0.278, "formation_energy_eV_per_atom": -0.258, "structure_is_from": "the Materials Project"}, {"formula": "BN", "space_group": "P6_3/mmc", "share_of_atoms": 0.037, "formation_energy_eV_per_atom": -1.409, "structure_is_from": "the Materials Project"}], "energy_above_that_mixture_meV_per_atom": 320}, "measured": ["Measured at 173 K: a = 7.443 Å, b = 8.214 Å, c = 14.583 Å, α = 88.31°, β = 75.90° and γ = 88.82° (Sun et al., Organic letters, 2014; COD 1517922). The relaxed volume is 5.0% smaller. In the measured cell, the relaxed fractional coordinates put every atom but H within 0.23 Å of its measured place, and every H within 0.38 Å. A measured place of H is often rough, above all where it was found with X-rays, which hardly see H and put it too near the atom that it is bonded to."], "notes_on_the_results": {"notes": ["Its volume ends 5% smaller than in the measured structure from which it began. The calculation leaves out thermal and zero-point expansion.", "The strongest bonds, judged by their lengths, form separate C₈H₆BNCl₂ groups, and the shortest contact between those is H–H at 2.34 Å. Between atoms other than H it is C–N at 3.27 Å.", "No moments survive from a start with parallel spins.", "The band gap is direct, at the zone-boundary point k = (0, 0.5, 0.5). The valence bands are as high at the zone-boundary point k = (0, 0.5, 0), to within 0.01 eV. Here k is in the reciprocal axes of the conventional cell."]}, "run_times": {"relaxation_and_ground_state": ["The learned potential PET-MAD, first guess at the structure, which DFT may not use (72 atoms): 79 s on 4 vCPUs (AMD EPYC).", "r²SCAN+rVV10 single point, 2 runs (72 atoms, 12 k-points, spin-polarised): 40 to 41 s each on 16 vCPUs (Intel Xeon).", "r²SCAN+rVV10 relaxation, 7 runs (72 atoms): from 11 s (12 k-points, 2 steps) to 86 s (12 k-points, 13 steps) on 16 vCPUs, summing to 3.6 min.", "r²SCAN+rVV10 single point with band energies, 2 runs (72 atoms, 18 k-points): 20 s (bands at 58 k-points) and 22 s (bands at 42 k-points) on 16 vCPUs (AMD EPYC).", "Together these used 96 vCPU-minutes."]}}